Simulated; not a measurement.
{"formula": "BaSrAu4", "space_group": "Immm", "property": "optical response and colour of a metal", "method": {"name": "r²SCAN", "program": "dft", "known_error": "In our tests on 21 metals, its reflectance near 633 nm missed the measured one by 4 percentage points in the median, but by 19 to 28 in copper, TiN and AuAl₂, and in an earlier test by 38 in VN."}, "notes": ["The spectrum is that of independent particles, without local fields or spin–orbit coupling. The free electrons' damping isn't calculated, but taken as 0.1 eV. The transitions between bands are smeared by 0.1 eV, and their lifetimes, which would smooth peaks and dips, are left out.", "A reflectance is a flat surface's at normal incidence, and the colour is that of its mirror reflection in daylight. They and ε are means over polarisations. The film is free-standing and has that mean ε, and the sunlight is AM1.5G. The sphere is far smaller than the wavelength, and a value for a range is a mean over photon energy. The dip is the lowest clear local minimum from 390 to 750 nm, and its place is only rough.", "r²SCAN puts the filled d bands of Au too high, so any transitions from them begin too low, in a true metal by some tenths of an eV.", "The lowest plasmon is taken as the first energy at which ε₁ rises through zero with an ε₂ under 2, or under 5 if that zero is sharp. The strongest peak of energy loss can lie far higher."], "values": {"unscreened_plasma_energy_of_free_electrons_eV": 4.37, "least_unscreened_plasma_energy_over_polarisations_eV": 3.39, "polarisation_of_plasmon_and_onset": "along c", "lowest_plasmon_eV": 7.55, "interband_onset_eV": null, "reflectance_percent": {"450 nm": 37, "550 nm": 47, "633 nm": 43, "650 nm": 42}, "permittivity_at_633_nm": {"ε1": -0.05, "ε2": 14}, "dip_in_reflectance": {"wavelength_nm": 420, "reflectance_percent": 29}, "interband_ε2": {"0.5 eV": 37, "0.75 eV": 17, "1 eV": 8.7, "1.25 eV": 6.0, "1.5 eV": 8.5, "2 eV": 14, "3 eV": 6.1, "5 eV": 5.0}, "plasmonic_quality_−ε1/ε2_at_633_nm": 0.0, "colour_CIELAB": {"L*": 74, "a*": -7, "b*": 9, "C*": 12}, "sunlight_absorbed_by_an_opaque_piece_percent": 50, "daylight_through_a_10_nm_film_percent": 39, "width_of_hyperbolic_range_eV": 0.0, "absorption_of_a_small_sphere_in_water_um2_per_um3": {"400 to 700 nm": 22, "700 to 1350 nm": 13}, "mean_interband_ε2_from_800_to_2500_nm": 13}, "structure": {"cell": {"a": 4.762, "b": 8.125, "c": 8.353}, "sites": [["Ba", "2a", 0, 0, 0], ["Sr", "2d", 0.5, 0, 0.5], ["Au", "8l", 0, 0.24, 0.3344]], "relaxed_in": "r²SCAN", "starting_structure": "a calculated one from the Alexandria database"}, "ground_state": {"method": "r²SCAN", "program": "dft", "energy_above_hull_meV_per_atom": 8, "magnetic_order": "none"}, "notes_on_the_results": {"notes": ["The free electrons' plasma energy is 4.37 eV (4.8 along a, 3.4 along b and 4.8 along c). The plasmon is given for light polarised along c, where the crystal conducts best. That polarisation's ε₁ first rises through zero at 1.33 eV, but with an ε₂ of 9.0 that is too damped to count as a plasmon. The lowest zero that is sharp, or has little loss, is the plasmon at 7.55 eV. By axis, the lowest plasmons are: 7.49 eV (a zero at 1.44 eV is too damped) along a, none under 8 eV (a zero at 1.48 eV is too damped) along b and 7.55 eV (a zero at 1.33 eV is too damped) along c.", "Up to 8 eV, the mean ε₂ of the transitions between bands has local peaks of 14 at 1.9 eV and 9.1 at 3.6 eV. For light polarised along c, the ε₂ of the transitions between bands is already over 1 at 0.3 eV, the lowest energy that is looked at, so no onset is given. A clear window, in which it stays under 1 just above the plasmon, is looked for only where the plasmon lies under 5 eV.", "At 633 nm, by axis, ε is −1.4 + 21i along a, 4.8 + 2.8i along b and −3.5 + 19i along c. Depending on the polarisation, it reflects 55% along a, 18% along b and 57% along c, a contrast of 39 points.", "Between 0.5 and 5 eV, a small sphere of it in water absorbs with its most prominent peak at 2.75 eV, where its cross-section for each volume is 41 μm² per μm³ and ε is −2.1 + 5.0i for the polarisation that absorbs most. By 5 eV that cross-section has risen further, to 82. The sphere's plasmon needs ε₁ near −3.5 and a small ε₂.", "From 3.65 eV to 5.63 eV, ε₁ is negative for one polarisation and positive for another, and that is the widest of several such stretches. But to count as hyperbolic it has to be larger in size than ε₂ in both, and no such range is 0.05 eV wide. Within that stretch it comes nearest at 4.50 eV, where ε is −2.3 + 5.3i along a, 2.7 + 6.1i along b and −2.0 + 5.7i along c.", "The remaining notes are on the crystal's structure and ground state.", "Another structure of this formula, one built by analogy with a form of BaCaAu₄, in space group P6/mmm, lies 6 meV per atom below the crystal."]}, "run_times": {"this_property": ["r²SCAN single point with independent-particle optics (6 atoms, 360 k-points, 104 bands, k·p interpolation between the k-points): 1.7 min on 4 vCPUs (AMD EPYC)."]}}